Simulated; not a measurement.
{"formula": "SrAl2O4", "space_group": "P2_1", "property": "an insulator's quasiparticle gap, with spin–orbit coupling", "method": {"name": "G₀W₀ with spin–orbit coupling, starting from the crystal as relaxed in r²SCAN", "program": "dft", "run_in": "G₀W₀ with spin–orbit coupling", "as_run": ["G₀W₀ from r²SCAN, by the DFT code, on the structure that r²SCAN relaxed in the DFT code, with the screening's full dependence on frequency and without phonons. Each band edge is then moved as spin–orbit coupling moves it in r²SCAN."], "by_quantity": ["band gap, least direct gap: G₀W₀ from r²SCAN, plus r²SCAN's shift by spin–orbit coupling"], "in_general": "One step of many-body perturbation theory corrects the band edges, usually r²SCAN's. With elements beyond Ni, each then moves as spin–orbit coupling moves it in r²SCAN. Excitons and phonons are left out. On 23 heavy-atom crystals it missed measured gaps by 0.2 eV on average and 0.9 at worst, mostly too wide. Beyond those, CsF's was 0.8 too narrow. Copper's filled d levels make gaps about 1 eV too narrow, probably partly because our basis is incomplete. The DFT code calculates the quasiparticle levels, and r²SCAN's with and without the coupling. Our own scripts extrapolate the first in plane waves and k-points, interpolate them onto the crystal's denser bands, and add the coupling's effect.", "caveats": ["No parameter was fitted to measurement, but r²SCAN is G₀W₀'s usual start here because it came nearest to measured gaps in tests, which may have included this crystal."]}, "notes": ["G₀W₀ from r²SCAN, by the DFT code, on the structure that r²SCAN relaxed in the DFT code, with the screening's full dependence on frequency and without phonons. Each band edge is then moved as spin–orbit coupling moves it in r²SCAN."], "values": {"band_gap_by_G₀W₀_plus_r²SCAN's_shift_by_spin–orbit_coupling_in_eV": 7.33, "least_direct_gap_by_G₀W₀_plus_r²SCAN's_shift_by_spin–orbit_coupling_in_eV": 7.41, "excess_of_the_least_direct_gap_over_the_band_gap_by_G₀W₀_plus_r²SCAN's_shift_by_spin–orbit_coupling_in_eV": 0.09}, "structure": {"cell": {"a": 5.164, "b": 8.808, "c": 8.445, "beta": 93.5}, "sites": [["Sr", "2a", 0.199, 0, 0.0303], ["Sr", "2a", 0.2516, 0.9929, 0.4898], ["Al", "2a", 0.2, 0.323, 0.32], ["Al", "2a", 0.2222, 0.3247, 0.7082], ["Al", "2a", 0.2713, 0.6547, 0.2], ["Al", "2a", 0.2883, 0.662, 0.8099], ["O", "2a", 0.0623, 0.1985, 0.8287], ["O", "2a", 0.0979, 0.8276, 0.7941], ["O", "2a", 0.1016, 0.5093, 0.7322], ["O", "2a", 0.1181, 0.275, 0.5131], ["O", "2a", 0.3439, 0.5027, 0.3282], ["O", "2a", 0.3541, 0.6064, 0.0082], ["O", "2a", 0.4083, 0.1769, 0.2687], ["O", "2a", 0.4369, 0.8218, 0.2639]], "relaxed_in": "r²SCAN", "starting_structure": "a measured one from the Crystallography Open Database"}, "notes_on_the_results": {"notes": ["Band gap in G₀W₀, with spin–orbit coupling: 7.33 eV, indirect, from the zone-boundary point k = (0.5, 0, 0) to Γ. The least direct gap is 7.41 eV, at Γ. Here k is in the reciprocal axes of the conventional cell. Without the coupling the band gap is 7.33 eV. The steps and the error that follow are of that gap.", "In r²SCAN, G₀W₀'s two edge states lie 4.92 eV apart. With bare exact exchange in place of r²SCAN's exchange and correlation they would lie 14.1 eV apart, so screening takes back 6.8 eV. The quasiparticles' weights Z are 0.80 at the top and 0.87 at the bottom.", "Convergence: 16 k-points, with the screening and the empty bands cut off at 100 eV, give an unconverged 6.71 eV. Extrapolating the mesh, from 8 and 16 points, changes that by −0.01 eV. Extrapolating the basis, by runs with harder PAW files and cutoffs of up to 260 eV on a coarser mesh, and by a remainder that is fitted to higher cutoffs in small cells, changes it by +0.62 eV. The numerical error is about ±0.10 eV, mostly from the basis."], "on_the_method": {"caveats": ["The numerical error is about ±0.10 eV, mostly from the basis."], "uncertainty_of_the_calculation": {"band gap": "0.1 eV"}}}, "run_times": {"this_calculation": ["G₀W₀@r²SCAN quasiparticle energies with their ground state, 3 runs (28 atoms): from 37 s (2 k-points, 1,957 bands, 165 eV screening cutoff) to 49 s (16 k-points, 951 bands, 100 eV screening cutoff) on 16 vCPUs, summing to 2.1 min.", "G₀W₀@r²SCAN quasiparticle energies with their ground state, 2 runs (28 atoms, 2 k-points): 13 s (951 bands, 100 eV screening cutoff) and 27 s (1,049 bands, 105 eV screening cutoff) on 4 vCPUs (AMD EPYC).", "G₀W₀@r²SCAN quasiparticle energies with their ground state (28 atoms, 2 k-points, 3,762 bands, 260 eV screening cutoff): 66 s on 60 vCPUs (AMD EPYC).", "r²SCAN single point with band energies (28 atoms, 24 k-points, bands at 4 k-points): 16 s on 4 vCPUs (AMD EPYC 9R45).", "r²SCAN+SOC single point with band energies (28 atoms, 24 k-points, with a search for the band edges over many further k-points): 34 s on 16 vCPUs (AMD EPYC).", "Together these used 1.9 vCPU-hours."]}}